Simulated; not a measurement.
{"series": "Selective deposition: TiI₄ [titanium tetraiodide], after aniline, on two surfaces. The first is each member in turn, and the second is amorphous SiO₂ with 4.1 OH per nm²", "what_changes": "the first surface", "about": "These values are gathered from the members' own records, and the series may have further members that aren't given here. A pair of members is compared in the methods that have both. The methods disagree on it if two put it in opposite orders, each by more than any stated margin, and it's otherwise too close to tell if one is within that margin. Signs are counted likewise. A percentage is null where the mean size is within the margin. Agreement between methods doesn't show that they're right.", "quantities": [{"quantity": "the inhibitor's binding energy on the first clean surface less that on the second, in eV, which is negative where the first binds it more strongly", "methods_and_checks": ["Plane-wave PAW DFT, on periodic slabs. Learned potentials quenched any glass and proposed the poses and paths, and r²SCAN+rVV10 refined the lowest, so it gives the structures, bond lengths and charges. The other functionals' energies are single points on those structures, with hybrids only where the slab has a gap. A lower pose or path may exist, and only a few sorts of first reaction were searched. This method's transition states missed our check against measurements: r²SCAN+rVV10 put 18 of 19, mostly of small molecules on silicon and metals, lower against the gas than experiments do, and was off by 0.38 eV on average (76% of their mean size, or 3.7 decades in a rate at 250 °C), and rev-vdW-DF2 by 0.30 eV (59%). A second check judged r²SCAN+rVV10's mean errors by pass marks that we fixed beforehand. Its measurements are mostly of small molecules, and its desorptions mostly of weakly bound ones, near 200 K. The 55 free-energy barriers to desorption from metals were 22% off, mostly too high, which passes, but is no better than guessing one value for all (rev-vdW-DF2 was 30% off, mostly too low, and misses). Without Au and Ag r²SCAN+rVV10's error is 32%, which would miss. The 31 on bare oxides and graphite were 18% off, which passes (rev-vdW-DF2 was 29% off, and misses). The 20 prefactors of desorption were 1.5 decades off, mostly too high, which only just passes, but is no better than guessing one value for all. The 16 free-energy barriers to a first reaction on metals were 26% off, mostly too low, which misses (rev-vdW-DF2 was 26% off, mostly too low, and misses). The 14 free-energy barriers to a layer's decomposition on metals were 51% off, mostly too high, which misses, and is no better than guessing one value for all (rev-vdW-DF2 was 50% off, and misses). The worst was four times too high, in a perfect layer that left its fragments no free site, and 3 more layers gave no value. The 10 chances that a precursor reacts at a collision were 4.2 decades off, too high in 8, which misses, and is no better than guessing one value for all (rev-vdW-DF2 was 4.0 decades off, too high in 8, and misses). About half of those references are our estimates from the dose that saturates a face, whereas the calculation is for its best site. The 12 chances that H₂ or CH₄ reacts at a collision with a metal were 1.6 decades off, too high in 12, which passes (rev-vdW-DF2 was 1.0 decades off, too high in 10, and passes). The 43 full layers' densities were 27% off, which misses. On metals the outcome was right for 42 of 43 molecules that react on heating, and 18 of 27 that leave whole, which misses. Another 5 of its slowest cases hadn't ended. No rate was checked for a precursor of Mo, Ru or Hf, on a native oxide, or for any precursor on a layer. These are calculated steps on ideal slabs, and no forecast of whether or where a film grows, even where the methods agree. A rule that we built on such steps called 22 of 50 published cases of selective deposition rightly (44%), where always saying “no selectivity” gets 25."], "members": [{"member": "bare Cu(111)", "r²SCAN+rVV10": -0.05, "rev-vdW-DF2": 0.17, "optB88-vdW": 0.34}, {"member": "bare Ru(0001)", "r²SCAN+rVV10": -2.34, "rev-vdW-DF2": -2.0, "optB88-vdW": -1.44}, {"member": "bare TiN(100)", "r²SCAN+rVV10": -0.22, "rev-vdW-DF2": -0.13, "optB88-vdW": -0.01}], "agreement": {"margin": 0.05, "all methods": {"on_each_member's_sign": {"agree": 1, "disagree": 0, "too_close_to_tell": 2}, "on_each_pair's_order": {"agree": 3, "disagree": 0}}, "rev-vdW-DF2 against r²SCAN+rVV10": {"on_each_member's_sign": {"agree": 2, "disagree": 0, "too_close_to_tell": 1}, "on_each_pair's_order": {"agree": 3, "disagree": 0}, "mean_difference": 0.217, "mean_absolute_difference_as_percent_of_the_mean_size": 24.9, "mean_absolute_difference_in_changes_between_members_as_percent_of_their_mean_size": 10.9}, "optB88-vdW against r²SCAN+rVV10": {"on_each_member's_sign": {"agree": 1, "disagree": 0, "too_close_to_tell": 2}, "on_each_pair's_order": {"agree": 3, "disagree": 0}, "mean_difference": 0.5, "mean_absolute_difference_as_percent_of_the_mean_size": 57.5, "mean_absolute_difference_in_changes_between_members_as_percent_of_their_mean_size": 30.1}}}]}